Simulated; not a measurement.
{"formula": "Na2AgF4", "space_group": "P2_1/c", "property": "phonon spectrum", "method": {"name": "harmonic phonons by finite displacements in r²SCAN", "program": "The DFT code for the forces and phonopy 4.13 for the interpolation, with our own scripts for the force constants and sums", "known_error": "In our tests of r²SCAN on magnetic insulators, mostly with a U, the highest optical frequency at Γ, without any longitudinal shift, was typically 1% from the measured one and at worst 35% (17 crystals), and the entropy, which lacks the spins' part, up to 22% too low (4)."}, "notes": ["The force constants are from frozen waves at 8 distinct wavevectors, on a superlattice that is at least 6 Å across.", "The LO–TO splitting is from Born charges and ε∞ found by perturbation theory with PBEsol+U, on the crystal as relaxed in PBEsol+U, with a U of 5 eV on Ag, so the longitudinal modes and the highest frequency are less sure than the rest.", "The optical frequencies at Γ are without the shift of the longitudinal modes.", "On a superlattice under 10 Å across the displacements may be off by 5% or more, since it has few of the long waves on which they rest.", "The sums over the modes are given whether or not the crystal survives to each temperature, and leave out anharmonicity, thermal expansion and the spins' part.", "An instability between the calculated wavevectors could be missed, as could a weak one to a uniform strain.", "The Debye temperature is that of a Debye spectrum with the same mean frequency, and can lie far from the usual one, which rests on the sound waves.", "The dispersion's lines are in the reciprocal axes of the conventional cell, and run from Γ up to the wave that doubles the primitive cell. A point with * is interpolated, which is least sure for the lowest branches, and can make a real mode imaginary. At ζ = 0 the longitudinal modes have their shift for that direction. On a superlattice under 10 Å across, a low mode with * can be off by half or more, as one was in our test of HfVGe.", "Wavevectors q are in the reciprocal axes of the conventional cell.", "The remaining notes are on the crystal's structure and ground state.", "r²SCAN can choose the wrong magnetic order, or give one to a crystal that really has none."], "caution": "The crystal's structure or ground state is in some doubt; see the notes after the results.", "structure": {"cell": {"a": 3.305, "b": 10.306, "c": 6.121, "beta": 114.6}, "sites": [["Na", "4e", 0.257, 0.1496, 0.5343], ["Ag", "2a", 0, 0, 0], ["F", "4e", 0.0243, 0.6716, 0.6857], ["F", "4e", 0.4277, 0.5607, 0.2053]], "relaxed_in": "r²SCAN", "starting_structure": "a calculated one from the Materials Project"}, "values": {"has_imaginary_modes": false, "highest_frequency_cm-1": 485, "optical_frequencies_at_gamma_cm-1": [35, 54, 87, 100, 107, 114, 120, 130, 138, 155, 156, 167, 168, 182, 183, 186, 198, 199, 215, 217, 223, 235, 238, 239, 243, 248, 250, 281, 284, 286, 293, 328, 367, 409, 410, 425, 429, 438, 461], "highest_longitudinal_frequency_at_gamma_cm-1": 485, "frequencies_at_zone_boundary_cm-1": {"q = (0, 1/2, 0)": [24, 24, 37, 37, 62, 62, 105, 105, 115, 115, 138, 138, 154, 154, 169, 169, 181, 181, 194, 194, 204, 204, 225, 225, 240, 240, 245, 245, 250, 250, 285, 285, 293, 293, 347, 347, 416, 416, 432, 432, 471, 471], "q = (0, 0, 1/2)": [55, 55, 62, 62, 70, 70, 89, 89, 111, 111, 121, 121, 152, 152, 163, 163, 185, 185, 192, 192, 204, 204, 221, 221, 233, 233, 246, 246, 255, 255, 288, 288, 303, 303, 344, 344, 426, 426, 440, 440, 463, 463], "q = (0, 1/2, 1/2)": [56, 56, 64, 64, 72, 72, 94, 94, 100, 100, 120, 120, 158, 158, 162, 162, 186, 186, 190, 190, 212, 212, 215, 215, 235, 235, 241, 241, 251, 251, 295, 295, 296, 296, 358, 358, 417, 417, 440, 440, 464, 464], "q = (1/2, 0, 0)": [62, 77, 88, 90, 94, 101, 108, 135, 135, 135, 150, 156, 164, 170, 173, 183, 196, 197, 198, 215, 225, 228, 230, 240, 242, 246, 247, 257, 259, 266, 268, 283, 284, 291, 328, 346, 410, 417, 418, 419, 427, 429], "q = (1/2, 1/2, 0)": [75, 75, 90, 90, 90, 90, 124, 124, 133, 133, 159, 159, 164, 164, 176, 176, 190, 190, 212, 212, 226, 226, 236, 236, 244, 244, 253, 253, 261, 261, 274, 274, 289, 289, 337, 337, 412, 412, 421, 421, 428, 428], "q = (1/2, 1/2, 1/2)": [76, 76, 90, 90, 102, 102, 118, 118, 132, 132, 156, 156, 170, 170, 178, 178, 197, 197, 217, 217, 218, 218, 231, 231, 242, 242, 257, 257, 263, 263, 280, 280, 286, 286, 324, 324, 415, 415, 420, 420, 433, 433], "q = (1/2, 0, 1/2)": [79, 79, 89, 89, 98, 98, 107, 107, 150, 150, 157, 157, 174, 174, 176, 176, 188, 188, 209, 209, 223, 223, 234, 234, 243, 243, 257, 257, 265, 265, 276, 276, 290, 290, 324, 324, 412, 412, 425, 425, 431, 431]}, "dispersion_cm-1": {"(ζ, 0, 0)": {"ζ = 0": [0, 0, 0, 35, 54, 88, 100, 107, 114, 121, 130, 142, 155, 155, 167, 168, 182, 185, 186, 198, 201, 215, 217, 233, 235, 238, 239, 243, 250, 263, 281, 284, 286, 320, 328, 367, 410, 425, 429, 438, 443, 481], "ζ = 1/4*": [58, 62, 73, 75, 91, 93, 105, 122, 127, 128, 151, 153, 164, 165, 172, 176, 179, 196, 196, 200, 208, 213, 221, 225, 225, 235, 246, 255, 260, 269, 282, 283, 287, 304, 327, 336, 415, 417, 423, 438, 445, 452], "ζ = 1/2": [62, 77, 88, 90, 94, 101, 108, 135, 135, 135, 150, 156, 164, 170, 173, 183, 196, 197, 198, 215, 225, 228, 230, 240, 242, 246, 247, 257, 259, 266, 268, 283, 284, 291, 328, 346, 410, 417, 418, 419, 427, 429]}, "(0, ζ, 0)": {"ζ = 0": [0, 0, 0, 36, 58, 87, 100, 107, 116, 120, 130, 138, 155, 155, 168, 174, 182, 183, 186, 198, 199, 217, 223, 227, 235, 239, 243, 246, 248, 252, 281, 284, 293, 301, 328, 367, 409, 421, 429, 438, 461, 475], "ζ = 1/4*": [13, 19, 31, 33, 52, 81, 102, 107, 116, 118, 134, 135, 154, 157, 170, 170, 181, 182, 190, 197, 198, 213, 224, 227, 239, 240, 242, 246, 248, 252, 282, 285, 292, 297, 334, 361, 411, 419, 430, 436, 465, 474], "ζ = 1/2": [24, 24, 37, 37, 62, 62, 105, 105, 115, 115, 138, 138, 154, 154, 169, 169, 181, 181, 194, 194, 204, 204, 225, 225, 240, 240, 245, 245, 250, 250, 285, 285, 293, 293, 347, 347, 416, 416, 432, 432, 471, 471]}, "(0, 0, ζ)": {"ζ = 0": [0, 0, 0, 35, 54, 89, 100, 107, 114, 121, 130, 141, 155, 155, 167, 168, 182, 184, 186, 198, 207, 215, 217, 223, 235, 238, 239, 243, 250, 255, 281, 284, 286, 324, 328, 367, 410, 425, 429, 438, 461, 475], "ζ = 1/4*": [27, 34, 44, 68, 69, 76, 90, 95, 109, 114, 115, 142, 152, 159, 168, 172, 176, 180, 182, 200, 202, 215, 220, 227, 228, 236, 243, 244, 251, 256, 284, 289, 291, 317, 336, 352, 414, 433, 440, 443, 449, 473], "ζ = 1/2": [55, 55, 62, 62, 70, 70, 89, 89, 111, 111, 121, 121, 152, 152, 163, 163, 185, 185, 192, 192, 204, 204, 221, 221, 233, 233, 246, 246, 255, 255, 288, 288, 303, 303, 344, 344, 426, 426, 440, 440, 463, 463]}}, "density_of_states": {"bin_width_cm-1": 25, "percent_of_modes": [0, 2, 5, 8, 6, 5, 9, 10, 9, 10, 7, 8, 1, 4, 1, 0, 7, 6, 2, 0]}, "mean_frequency_cm-1": 224, "mean_frequency_by_element_cm-1": {"Na": 203, "Ag": 146, "F": 255}, "debye_temperature_of_the_mean_frequency_K": 431, "widest_gap_cm-1": 42, "branch_groups": [{"branches": 36, "range_cm-1": [0, 367], "kinetic_energy_percent": {"F": 53, "Na": 33, "Ag": 14}}, {"branches": 6, "range_cm-1": [409, 485], "kinetic_energy_percent": {"F": 84, "Ag": 15}}], "zero_point_energy_meV_per_atom": 41.7, "vibrational_free_energy_meV_per_atom": {"50 K": 41, "100 K": 39, "200 K": 24, "298 K": 0, "600 K": -116, "1000 K": -328}, "vibrational_entropy_J_per_K_mol_atoms": {"50 K": 2.5, "100 K": 8.3, "200 K": 19.6, "298 K": 28.0, "600 K": 44.4, "1000 K": 56.9}, "isochoric_heat_capacity_J_per_K_mol_atoms": {"50 K": 4.9, "100 K": 12.3, "200 K": 19.7, "298 K": 22.3, "600 K": 24.2, "1000 K": 24.7}, "isochoric_specific_heat_at_298_K_J_per_g_K": 0.678, "mean_on_site_force_constant_N_per_m": {"Na": 62, "Ag": 237, "F": 87}, "rms_displacement_along_one_axis_at_298_K_Å": {"Na": 0.129, "Ag": 0.112, "F": 0.132}, "rms_displacement_along_one_axis_at_0_K_Å": {"Na": 0.066, "Ag": 0.042, "F": 0.068}, "rms_displacement_by_axis_at_298_K_Å": {"Na": {"a": 0.129, "b": 0.133, "c": 0.131}, "Ag": {"a": 0.116, "b": 0.113, "c": 0.113}, "F": {"a": 0.139, "b": 0.129, "c": 0.136}}}, "ground_state": {"method": "r²SCAN", "program": "dft", "energy_above_hull_meV_per_atom": 0, "magnetic_order": "antiferromagnetic"}, "notes_on_the_results": {"notes": ["The zone's boundary is listed only where a wave doubles the cell. The softest mode there has 51% of its kinetic energy on Ag, 31% on F and 19% on Na, and moves the atoms mostly along a.", "The forces are those of its calculated antiferromagnetic order at 0 K.", "The remaining notes are on the crystal's structure and ground state.", "Without a U, the gap in r²SCAN of a compound with moments on an open d shell can be several times too narrow."]}, "run_times": {"this_property": ["r²SCAN single point, 105 runs (spin-polarised): from 15 s (28 atoms, 64 k-points) to 1.8 min (56 atoms, 32 k-points) on 16 vCPUs (AMD EPYC), summing to 77 min.", "PBEsol+U single point, 2 runs (28 atoms, 32 k-points, spin-polarised): 21 s each on 4 vCPUs (AMD EPYC).", "PBEsol+U single point (28 atoms, 96 k-points, spin-polarised): 17 s on 16 vCPUs (AMD EPYC).", "PBEsol+U search for the lowest filling of the orbitals (28 atoms, 10 k-points, spin-polarised, light settings): 23 s on 4 vCPUs (AMD EPYC).", "PBEsol+U relaxation (28 atoms, 32 k-points, spin-polarised, 6 steps): 16 s on 16 vCPUs (AMD EPYC).", "PBEsol+U single point with band energies, 2 runs (28 atoms, 96 k-points, spin-polarised): 19 s (bands at 21 k-points) and 30 s (bands at 86 k-points) on 16 vCPUs (AMD EPYC).", "PBEsol+U DFPT permittivity and Born charges with their ground state (28 atoms, 48 k-points, further k-points of its own for the field's response, spin-polarised): 76 s on 16 vCPUs (AMD EPYC).", "phonopy, phonon spectrum and thermal properties from given force constants (14 atoms): 4 s on 4 vCPUs (AMD EPYC).", "phonopy, phonon density of states from given force constants (14 atoms): 3 s on 4 vCPUs (AMD EPYC).", "phonopy, phonon dispersion from given force constants (14 atoms): 1 s on 4 vCPUs (AMD EPYC).", "Together these used 21 vCPU-hours."]}}